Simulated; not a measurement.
{"formula": "YNbO4", "space_group": "I4_1/amd", "property": "spin–orbit splittings at the band edges", "method": {"name": "r²SCAN with spin–orbit coupling", "program": "dft", "known_error": "In our tests on 11 semiconductors with no atom heavier than tellurium, r²SCAN's split-off energies were typically 5% under the measured ones (in Carrier and Wei, arXiv:cond-mat/0403409), while its gaps are usually too narrow, and its spin splittings have had only one test against measurement (Sakano et al., arXiv:1205.3005)."}, "notes": ["The bands, and so the gap, were made self-consistent with spin–orbit coupling, with no atom moved.", "The crystal has an inversion, which with time reversal keeps every level twofold, so no band's spins are split.", "The remaining notes are on the crystal's structure and ground state.", "In a wide-gap oxide of Ti, V, Nb, Ta, Mo or W, the gap in r²SCAN is typically 0 to 15% below the measured edge of absorption, by our tests."], "caution": "The crystal's structure or ground state is in some doubt; see the notes after the results.", "values": {"r²SCAN_gap_without_the_coupling_eV": 4.61, "r²SCAN_gap_with_the_coupling_eV": 4.58, "valence_top_at": "Γ", "conduction_bottom_at": "Γ", "valence_spin_splitting_meV": 0, "valence_spin_splitting_coefficient_α_eV_Å": 0, "conduction_spin_splitting_meV": 0, "conduction_spin_splitting_coefficient_α_eV_Å": 0}, "measured": ["Measured on YNbO4 (C2/c): optical gap 4.4 eV (at an unstated temperature, from Tauc plots of transmittance, on a single crystal).", "Measured on YNbO4 (C2/c): optical gap 4.3 eV (luminescence excitation spectrum).", "Measured on YNbO4 (C2/c): optical gap 4.4 eV (luminescence excitation spectrum)."], "structure": {"origin_choice": 2, "cell": {"a": 7.246, "c": 6.661}, "sites": [["Y", "4a", 0, 0.75, 0.125], ["Nb", "4b", 0, 0.25, 0.375], ["O", "16h", 0, 0.0583, 0.1933]], "relaxed_in": "r²SCAN", "starting_structure": "a calculated one from the Alexandria database"}, "ground_state": {"method": "r²SCAN", "program": "dft", "energy_above_hull_meV_per_atom": 121, "magnetic_order": "none"}, "notes_on_the_results": {"notes": ["Without the coupling, the valence edge at Γ has three levels within 76 meV. With it, the second pair of levels there lies 50 meV lower than the first, and the third 103 meV lower. The closest fit to one threefold level has a split-off energy of 52 meV. That doesn't count as a value, since the fit misses one of the levels by 16 meV.", "Without the coupling, the conduction edge isn't a threefold level that lies clear of the other bands, so it gets no split-off energy.", "The remaining notes are on the crystal's structure and ground state.", "The crystal lies 121 meV per atom above another structure of this formula, a measured one (COD 1530910) in space group C2/c."]}, "run_times": {"this_property": ["r²SCAN+SOC single point with band energies (12 atoms, 4×4×4 k-mesh, with a search for the band edges over many further k-points): 8 s on 16 vCPUs (Intel Xeon)."]}}